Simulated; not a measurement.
{"formula": "SrAlF5", "space_group": "P2_1/c", "property": "effective masses", "method": {"name": "r²SCAN without spin–orbit coupling or phonons, as the bare bands' conductivity masses, averaged over each edge's carriers at 300 K", "program": "The DFT code and BoltzTraP2 26.3.1", "known_error": "We have no test on bands as narrow as its holes', whose masses depend strongly on the functional, and whose real carriers often hop as small polarons, while in our tests the electrons' masses of 12 semiconductors were 8% off HSE06's."}, "notes": ["A carrier's mass is the harmonic mean over directions.", "The distance to the next band is the least at one k-point, among the states within 0.1 eV of the edge.", "A density-of-states mass gives the effective density of states at 300 K, and can lie under the conductivity mass where a band isn't parabolic.", "Values are capped at 50 mₑ. A heavier mass is only rough, and the interpolation's noise can make it far too light.", "Coordinates of k are in the reciprocal axes of the conventional cell.", "The remaining notes are on the crystal's structure and ground state.", "The gap of a halide in r²SCAN is typically 25 to 35% too narrow, by our tests."], "values": {"electron_mass_mₑ": 0.55, "electron_masses_by_direction_mₑ": {"at 6° from the normal to the bc plane": 0.54, "along b": 0.55, "at 6° from c": 0.56}, "electron_density_of_states_mass_mₑ": 0.55, "effective_density_of_conduction_states_at_300_K_per_cm3": 1e+19, "conduction_bottom_at": "Γ", "distance_to_the_next_conduction_band_eV": 1.1, "hole_mass_mₑ": 35, "hole_masses_by_direction_mₑ": {"at 7° from a": "over 50", "across that direction": 30}, "hole_density_of_states_mass_mₑ": 19, "effective_density_of_valence_states_at_300_K_per_cm3": 2.1e+21, "valence_top_at": "zone-boundary point k = (0.5, 0, 0)", "distance_to_the_next_valence_band_eV": 0.0}, "structure": {"cell": {"a": 8.93, "b": 7.446, "c": 13.425, "beta": 127.51}, "sites": [["Sr", "4e", 0.1752, 0.2183, 0.3595], ["Sr", "4e", 0.2642, 0.7202, 0.5395], ["Al", "4e", 0.2961, 0.206, 0.6641], ["Al", "4e", 0.3052, 0.6962, 0.3133], ["F", "4e", 0.0747, 0.2142, 0.6367], ["F", "4e", 0.1179, 0.7303, 0.1507], ["F", "4e", 0.1517, 0.5616, 0.3314], ["F", "4e", 0.2226, 0.611, 0.8489], ["F", "4e", 0.2295, 0.0511, 0.5428], ["F", "4e", 0.2392, 0.1111, 0.0604], ["F", "4e", 0.3704, 0.0122, 0.7757], ["F", "4e", 0.3978, 0.1628, 0.3023], ["F", "4e", 0.458, 0.6901, 0.7865], ["F", "4e", 0.4906, 0.6811, 0.4766]], "relaxed_in": "r²SCAN", "starting_structure": "a measured one from the Crystallography Open Database"}, "ground_state": {"method": "r²SCAN", "program": "dft", "energy_above_hull_meV_per_atom": 0, "magnetic_order": "none"}, "notes_on_the_results": {"notes": ["Holes, whose edge lies at the zone-boundary point k = (0.5, 0, 0): 57 mₑ at 7° from a and 29.8 across that direction, with a harmonic mean of 35.4. Their density-of-states mass, with all bands and valleys, is 19.4 mₑ. At the edge's own wavevector, the next band lies 0.05 eV lower. Among the states within 0.1 eV of the edge, that vertical distance falls to zero."]}, "run_times": {"this_property": ["r²SCAN single point with band energies, 5 runs (56 atoms, 18 k-points): from 24 s (bands at 25 k-points) to 1.7 min (bands at 173 k-points) on 16 vCPUs (AMD EPYC), summing to 6.9 min.", "BoltzTraP2, band interpolation and Boltzmann transport (56 atoms, 21 bands, 328 irreducible k-points): 6 s on 4 vCPUs (AMD EPYC).", "Together these used 1.9 vCPU-hours."]}}